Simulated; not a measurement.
{"material": "amorphous SiO₂/largely crystalline HfO₂ with an oxide layer of 75% Ta and 25% Mg", "family": "dipole layers between amorphous silica and largely crystalline hafnia", "design": {"dopant": "Mg", "codopant": "Ta", "share": 75}, "added_cations_1e14_per_cm2": {"Mg": 1.81, "Ta": 5.44}, "method": "Learned potentials made this structure. NEP89 quenched the two films, and PET-MAD relaxed them, and then, with every mass set to 25 u, melted the middle of the stack at 5000 K, held it at 3200 K for 4.5 ps, cooled it to 1400 K in 9 ps and then to 100 K, and relaxed it. r²SCAN at 500 eV (PAW, Γ point, dipole correction) then relaxed it for up to 12 steps, towards 0.12 eV/Å. Atoms tagged 0 stayed where the potentials put them, and those tagged 2 moved as one body. The undoped stacks' and crystalline oxides' values were calculated beforehand in the DFT code, with the same PAW files. A threshold shift is the vacuum step of a blank, which is the same stack with a layer of HfO₂, less this stack's.", "check_against_measurements": "This method missed its check: for six elements, differences between mean shifts were 0.32 V off, where 0.25 was allowed and predicting no change gives 0.44. That supports a large change's direction, and not its size. The other quantities are unchecked.", "limits": "There is no silicon channel, gate metal or fixed charge, and the layer was put at the interface by hand. The potentials have no explicit long-range electrostatics. PET-MAD's energies favour large dipoles more than r²SCAN's do, so it probably exaggerates differences between layers. The slab's free faces can set its gap. The melt's height is fixed by an assumed volume for each oxide, which the added thickness mostly repeats.", "note": "This is one small glass. Its step scatters from glass to glass by 0.6 to 1.2 V, depending on the layer, so only the mean of many is a prediction. A state's shares are as the DFT code divides it among the atoms, and another division would give other shares.", "zero_of_the_shifts": "The blank only adds HfO₂ to HfO₂, which should shift nothing, yet its vacuum step lies 0.26 ± 0.05 V from that of the stack with no layer, for an unknown cause. So the zero of these shifts is unsure by about that much, and those from the blank were mostly more negative than the measured ones. This layer's mean shift is negative from the blank and positive from the stack with no layer, so the calculation doesn't show which way it moves a threshold.", "threshold_shift_of_all_cells_V": {"mean": -0.148, "standard_error": 0.067, "cells": 127, "mean_from_the_stack_with_no_layer": 0.116}, "r2SCAN": {"vacuum_step_hafnia_less_silica_eV": -0.938, "slab_gap_eV": 3.996, "highest_filled_state_shares": {"Si": 0.0, "O": 0.95, "Hf": 0.04, "Ta": 0.0, "Mg": 0.0}, "lowest_empty_state_shares": {"Si": 0.0, "O": 0.36, "Hf": 0.15, "Ta": 0.48, "Mg": 0.0}, "threshold_shift_V": -1.037, "largest_force_left_eV_per_angstrom": 0.096, "dopants": {"Mg": {"effective_coordination_number": 4.29, "oxygen_bond_angstrom": 2.024, "share_of_its_oxygens_on_Si": 0.38, "share_of_its_oxygens_on_Hf": 0.5}, "Ta": {"effective_coordination_number": 5.15, "oxygen_bond_angstrom": 1.953, "share_of_its_oxygens_on_Si": 0.0, "share_of_its_oxygens_on_Hf": 0.85}}, "Si_O_Si_bridges": 45, "oxygens_on_one_Si": 6, "O_O_bonds": 0}, "structure_from_the_learned_potentials": {"cell_angstrom": [10.5, 10.5, 30.0], "elements": "Si Si O O O Si O Si Si O O Si O O Si O O O O O O Si O O Si Si Si Si O O O Si O O O O Si O Si O O O O O Si O O O Si O O Si O Si O O Si O O O Si O Si O O O O O Si O Si O O O O Hf O Hf O Hf O O Hf O Hf Hf O O Hf O O O Hf O Hf O Hf O O O Hf O Hf O Hf Hf O Hf O O O O O O O O O O O O Hf O O O O Hf Hf O O Hf O O O Hf Hf Hf O Hf O O Hf O O O O O Ta O Mg O O Ta O O Ta O O Mg O Ta O O Ta Ta O O O O O", "tags": "0110110001000111101101101011110110011101111111001001001110100000110001002121111122221222211212122111112211122121112121212212121212222122211122111111111111111111111111111", "positions_angstrom": [[5.265, 9.789, 6.525], [7.548, 5.765, 9.56], [0.456, 4.565, 11.54], [4.364, 3.748, 6.93], [8.567, 5.187, 10.676], [1.022, 4.541, 13.04], [2.082, 4.79, 7.58], [4.171, 7.804, 8.538], [0.012, 1.104, 7.252], [4.085, 9.915, 12.057], [4.382, 6.175, 8.258], [0.307, 8.926, 6.26], [2.952, 1.602, 7.735], [8.341, 1.667, 12.821], [8.758, 9.38, 11.265], [7.634, 3.94, 14.465], [7.095, 5.981, 12.892], [5.263, 8.869, 7.903], [9.364, 2.616, 10.598], [8.103, 0.24, 10.651], [6.665, 4.502, 9.051], [3.923, 8.353, 11.691], [1.798, 2.933, 9.466], [0.81, 10.486, 6.364], [0.477, 10.232, 13.447], [8.231, 9.89, 6.497], [1.748, 7.45, 13.695], [6.7, 7.216, 11.962], [3.919, 2.011, 12.284], [1.754, 0.481, 12.763], [0.596, 0.721, 8.75], [6.494, 4.986, 14.055], [0.105, 3.532, 13.899], [3.448, 6.298, 5.889], [4.139, 8.991, 5.599], [7.645, 8.52, 12.114], [3.091, 0.688, 11.882], [6.792, 2.588, 10.964], [2.056, 1.378, 9.068], [2.576, 7.735, 12.315], [9.284, 8.387, 10.083], [9.93, 9.853, 12.269], [6.611, 6.814, 10.395], [5.2, 4.169, 13.445], [9.811, 4.17, 10.522], [7.36, 8.544, 16.73], [1.498, 8.148, 5.469], [10.365, 4.466, 9.057], [8.149, 1.759, 11.244], [6.758, 9.815, 5.839], [2.825, 8.132, 7.68], [5.836, 3.423, 9.974], [8.307, 6.558, 8.35], [2.994, 7.885, 6.072], [4.004, 8.067, 10.116], [2.747, 0.628, 10.294], [4.077, 3.639, 12.391], [8.932, 0.849, 6.889], [0.89, 6.091, 13.57], [9.318, 9.075, 5.571], [3.603, 5.219, 7.15], [0.397, 2.699, 7.142], [4.455, 2.186, 7.537], [5.073, 0.924, 6.7], [4.654, 4.08, 10.902], [2.63, 4.216, 12.847], [5.297, 2.321, 8.936], [10.45, 8.149, 7.679], [1.056, 3.74, 8.25], [5.171, 7.62, 12.505], [9.045, 8.014, 8.508], [8.076, 9.159, 7.93], [2.115, 5.666, 24.471], [7.445, 9.766, 18.948], [9.111, 5.666, 24.467], [9.14, 8.568, 18.972], [5.413, 0.059, 16.938], [8.948, 2.475, 14.488], [2.291, 9.754, 20.93], [7.381, 0.65, 20.379], [9.104, 2.856, 24.527], [2.11, 0.415, 24.477], [0.362, 1.707, 24.105], [0.366, 0.454, 22.521], [6.501, 6.713, 17.255], [9.117, 9.545, 23.008], [9.116, 0.417, 24.479], [0.361, 3.18, 22.719], [3.863, 6.955, 24.103], [5.718, 1.952, 20.229], [5.558, 5.314, 18.56], [5.612, 8.105, 24.53], [7.304, 5.527, 20.282], [5.608, 0.415, 24.464], [3.84, 5.644, 20.149], [7.371, 0.448, 22.521], [2.114, 4.293, 23.0], [0.586, 9.276, 19.16], [2.196, 10.358, 16.415], [0.621, 1.472, 18.632], [4.059, 0.673, 20.416], [9.078, 4.879, 20.977], [9.108, 4.291, 23.001], [7.349, 5.702, 22.521], [0.376, 5.588, 20.385], [1.959, 3.041, 19.026], [7.482, 0.958, 15.406], [5.606, 4.295, 23.004], [2.115, 2.858, 24.528], [1.862, 6.974, 20.5], [2.113, 8.108, 24.529], [10.421, 0.72, 14.65], [3.439, 4.726, 15.764], [5.552, 4.623, 20.867], [7.367, 8.426, 22.718], [0.175, 4.105, 18.953], [5.608, 5.663, 24.482], [9.15, 9.462, 20.806], [3.851, 0.446, 22.516], [3.994, 2.722, 18.522], [5.614, 9.537, 23.0], [5.605, 2.856, 24.528], [2.143, 4.393, 20.779], [3.864, 8.422, 22.71], [2.219, 1.712, 20.503], [3.858, 1.706, 24.097], [0.588, 0.942, 16.705], [3.86, 3.17, 22.702], [8.193, 5.628, 16.848], [7.362, 6.955, 24.105], [0.366, 8.426, 22.708], [0.367, 5.703, 22.516], [7.355, 3.176, 22.709], [0.347, 0.489, 20.394], [0.366, 6.959, 24.099], [2.114, 9.544, 23.002], [3.867, 5.699, 22.519], [2.363, 6.134, 16.706], [7.776, 4.068, 18.927], [2.345, 7.994, 17.589], [7.358, 1.709, 24.099], [9.118, 8.105, 24.531], [9.975, 6.708, 19.006], [5.596, 9.976, 20.944], [4.067, 1.902, 15.034], [1.958, 2.619, 16.904], [6.093, 3.149, 18.612], [0.887, 8.775, 14.057], [4.75, 7.495, 14.68], [6.017, 6.04, 15.215], [7.428, 7.153, 19.158], [7.455, 10.443, 17.057], [4.152, 7.521, 19.751], [5.738, 3.224, 16.776], [3.855, 9.425, 16.725], [2.788, 7.194, 14.912], [9.6, 2.872, 16.507], [5.519, 0.658, 14.912], [4.447, 9.458, 14.906], [9.592, 4.552, 17.385], [7.229, 1.613, 18.261], [3.626, 10.005, 18.763], [2.462, 8.464, 19.479], [3.812, 3.038, 16.4], [2.743, 5.161, 18.448], [9.419, 10.24, 17.269], [4.69, 7.637, 16.804], [0.506, 5.463, 16.563], [9.157, 1.517, 20.532]]}, "structure_after_r2SCAN": {"cell_angstrom": [10.5, 10.5, 30.0], "elements": "Si Si O O O Si O Si Si O O Si O O Si O O O O O O Si O O Si Si Si Si O O O Si O O O O Si O Si O O O O O Si O O O Si O O Si O Si O O Si O O O Si O Si O O O O O Si O Si O O O O Hf O Hf O Hf O O Hf O Hf Hf O O Hf O O O Hf O Hf O Hf O O O Hf O Hf O Hf Hf O Hf O O O O O O O O O O O O Hf O O O O Hf Hf O O Hf O O O Hf Hf Hf O Hf O O Hf O O O O O Ta O Mg O O Ta O O Ta O O Mg O Ta O O Ta Ta O O O O O", "tags": "0110110001000111101101101011110110011101111111001001001110100000110001002121111122221222211212122111112211122121112121212212121212222122211122111111111111111111111111111", "positions_angstrom": [[5.265, 9.789, 6.525], [7.582, 5.739, 9.56], [0.535, 4.585, 11.546], [4.364, 3.748, 6.93], [8.603, 5.158, 10.671], [1.151, 4.487, 13.03], [2.082, 4.79, 7.58], [4.171, 7.804, 8.538], [0.012, 1.104, 7.252], [4.193, 9.868, 12.01], [4.382, 6.175, 8.258], [0.307, 8.926, 6.26], [2.952, 1.602, 7.735], [8.423, 1.594, 12.852], [8.861, 9.335, 11.292], [7.835, 3.828, 14.416], [7.23, 5.923, 12.871], [5.263, 8.869, 7.903], [9.458, 2.61, 10.664], [8.238, 0.208, 10.677], [6.665, 4.502, 9.051], [4.027, 8.295, 11.703], [1.798, 2.931, 9.462], [0.81, 10.486, 6.364], [0.634, 10.114, 13.455], [8.231, 9.89, 6.497], [1.918, 7.35, 13.741], [6.809, 7.172, 11.969], [4.008, 1.962, 12.278], [1.877, 0.378, 12.739], [0.596, 0.721, 8.75], [6.694, 4.876, 14.023], [0.277, 3.421, 13.862], [3.448, 6.298, 5.889], [4.139, 8.991, 5.599], [7.738, 8.486, 12.139], [3.195, 0.639, 11.853], [6.879, 2.524, 10.924], [2.056, 1.378, 9.068], [2.699, 7.656, 12.338], [9.332, 8.358, 10.078], [10.052, 9.74, 12.304], [6.675, 6.803, 10.402], [5.369, 4.091, 13.426], [9.874, 4.169, 10.548], [7.664, 8.368, 16.734], [1.498, 8.148, 5.469], [10.365, 4.466, 9.057], [8.242, 1.726, 11.274], [6.758, 9.815, 5.839], [2.825, 8.132, 7.68], [5.9, 3.384, 9.975], [8.307, 6.558, 8.35], [2.994, 7.885, 6.072], [4.047, 8.029, 10.121], [2.791, 0.634, 10.277], [4.203, 3.582, 12.404], [8.932, 0.849, 6.889], [1.026, 6.014, 13.614], [9.318, 9.075, 5.571], [3.603, 5.219, 7.15], [0.397, 2.699, 7.142], [4.455, 2.186, 7.537], [5.073, 0.924, 6.7], [4.744, 4.046, 10.918], [2.762, 4.184, 12.844], [5.297, 2.321, 8.936], [10.45, 8.149, 7.679], [1.056, 3.74, 8.25], [5.282, 7.563, 12.506], [9.045, 8.014, 8.508], [8.076, 9.159, 7.93], [2.512, 5.479, 24.479], [7.824, 9.58, 18.961], [9.507, 5.479, 24.476], [9.506, 8.384, 18.982], [5.756, -0.144, 16.941], [9.148, 2.359, 14.507], [2.69, 9.552, 20.94], [7.756, 0.466, 20.391], [9.5, 2.67, 24.535], [2.506, 0.229, 24.485], [0.758, 1.521, 24.113], [0.762, 0.267, 22.53], [6.832, 6.541, 17.242], [9.514, 9.358, 23.016], [9.512, 0.23, 24.487], [0.757, 2.993, 22.727], [4.259, 6.769, 24.111], [6.077, 1.77, 20.232], [5.936, 5.14, 18.579], [6.009, 7.919, 24.538], [7.697, 5.354, 20.291], [6.005, 0.228, 24.472], [4.22, 5.462, 20.155], [7.767, 0.262, 22.529], [2.51, 4.106, 23.008], [0.956, 9.079, 19.194], [2.49, 10.185, 16.421], [0.983, 1.277, 18.625], [4.439, 0.476, 20.435], [9.466, 4.696, 20.982], [9.504, 4.104, 23.01], [7.745, 5.515, 22.529], [0.765, 5.379, 20.386], [2.325, 2.839, 19.024], [7.805, 0.813, 15.448], [6.002, 4.109, 23.012], [2.512, 2.671, 24.536], [2.264, 6.76, 20.51], [2.509, 7.921, 24.537], [10.623, 0.616, 14.656], [3.795, 4.583, 15.774], [5.954, 4.437, 20.871], [7.764, 8.239, 22.726], [0.558, 3.92, 18.945], [6.004, 5.477, 24.49], [9.521, 9.268, 20.82], [4.247, 0.26, 22.524], [4.361, 2.562, 18.513], [6.01, 9.35, 23.008], [6.002, 2.669, 24.536], [2.529, 4.186, 20.78], [4.26, 8.236, 22.719], [2.593, 1.51, 20.5], [4.254, 1.52, 24.105], [0.901, 0.792, 16.692], [4.256, 2.983, 22.711], [8.522, 5.475, 16.82], [7.758, 6.768, 24.113], [0.762, 8.239, 22.716], [0.764, 5.516, 22.524], [7.752, 2.989, 22.717], [0.726, 0.299, 20.394], [0.762, 6.773, 24.107], [2.511, 9.357, 23.01], [4.263, 5.512, 22.528], [2.696, 5.966, 16.727], [8.162, 3.896, 18.918], [2.675, 7.824, 17.61], [7.755, 1.523, 24.107], [9.514, 7.919, 24.539], [10.346, 6.51, 19.024], [5.981, 9.793, 20.943], [4.435, 1.757, 15.039], [2.32, 2.438, 16.896], [6.463, 2.975, 18.624], [1.067, 8.68, 14.099], [4.984, 7.335, 14.691], [6.278, 5.901, 15.223], [7.81, 6.965, 19.147], [7.791, 10.257, 17.077], [4.536, 7.332, 19.748], [6.095, 3.063, 16.794], [4.155, 9.25, 16.746], [3.007, 7.059, 14.911], [9.9, 2.747, 16.509], [5.85, 0.461, 14.934], [4.742, 9.296, 14.923], [9.911, 4.405, 17.42], [7.589, 1.428, 18.277], [3.99, 9.815, 18.763], [2.831, 8.264, 19.5], [4.167, 2.89, 16.403], [3.098, 4.984, 18.449], [9.769, 10.045, 17.264], [4.975, 7.451, 16.798], [0.852, 5.28, 16.589], [9.537, 1.316, 20.526]]}, "run_times": ["melt and quench of 2 cells with the learned potential PET-MAD, 64 runs (169 atoms): 2,224 to 4,476 s each on 4 vCPUs (AMD EPYC, Intel Xeon).", "r²SCAN relaxation, 128 runs (169 atoms): 119 to 1,225 s each on 16 vCPUs (AMD EPYC, Intel Xeon).", "HSE06 single point, 4 runs (169 atoms): 440 to 830 s each on 16 vCPUs (AMD EPYC, Intel Xeon)."]}